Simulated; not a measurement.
{"formula": "Ca2Pd3Bi2", "space_group": "C2/m", "property": "Bader charges", "method": {"name": "r²SCAN, with Bader's analysis of the density", "program": "our DFT code", "known_error": "In our tests on over 100 crystals, our DFT code's and VASP's mean charges of an element differed by 0.01 e in the median, and by about 0.3 e at most, in perchlorates, where our DFT code's match a calculation with all the electrons."}, "notes": ["Sites are numbered by element in the order of the structure's list, and are given only where an element's atoms differ by 0.05 e or more.", "A Bader charge is not an oxidation state: in a salt it's usually smaller, and in an alloy it also counts how the atoms share the space.", "Our own script averages the atoms' charges, and gives any maximum of the density on a bond between two like atoms of a non-metal or metalloid to those atoms.", "Electrons between the atoms, as in an electride, count as an atom's unless the density has a maximum there.", "The values leave out spin–orbit coupling."], "structure": {"cell": {"a": 11.253, "b": 4.401, "c": 7.066, "beta": 112.74}, "sites": [["Ca", "4i", 0.3742, 0, 0.2526], ["Pd", "2a", 0, 0, 0], ["Pd", "4i", 0.1024, 0, 0.431], ["Bi", "4i", 0.3443, 0, 0.7654]], "relaxed_in": "r²SCAN", "starting_structure": "a calculated one from the Alexandria database"}, "values": {"mean_charges_e": {"Ca": 1.4, "Pd": -0.68, "Bi": -0.37}, "charges_of_unlike_sites_e": {"Pd1": -0.55, "Pd2": -0.75}, "mean_basin_volumes_Å3": {"Ca": 14.5, "Pd": 23.5, "Bi": 30.9}}, "ground_state": {"method": "r²SCAN", "program": "our DFT code", "energy_above_hull_meV_per_atom": 72, "magnetic_order": "none"}, "run_times": {"this_property": ["Our DFT code, r²SCAN single point with Bader charges (7 atoms, 525 k-points): 39 s on 4 vCPUs (AMD EPYC)."]}}